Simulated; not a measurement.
{"formula": "SrPdF4", "space_group": "I4/mcm", "property": "Raman spectrum", "method": {"name": "harmonic modes at Γ, from force constants, Born charges and Raman tensors by perturbation theory in r²SCAN, with Placzek's formula for a powder's areas at 532 nm and 300 K, off resonance", "program": "The DFT code, with our own scripts for the modes, their symmetries and their areas", "known_error": "In our tests on 40 insulators, half of 110 measured Raman lines were met within 1.4%, and nine in ten within 7%; the line of largest area was the one that is measured strongest in 8 of 10 crystals (whose spectra we took from memory), and no efficiency was set against a measured one."}, "notes": ["Strongest means of largest area. Widths aren't calculated, and a narrow line may stand taller.", "Only a few kinds of bond are examined in naming a mode's motion, so it may also stretch others.", "The remaining notes are on the crystal's structure and ground state.", "In our tests on compounds of Rh, Ir, Pd, Pt or Au with oxygen or a halogen, the gap in r²SCAN was typically 30 to 50% narrower than HSE06's, which may itself be too wide."], "caution": "Some of these results are doubtful; see the notes after them.", "structure": {"cell": {"a": 5.826, "c": 10.68}, "sites": [["Sr", "4a", 0, 0, 0.25], ["Pd", "4d", 0, 0.5, 0], ["F", "16l", 0.1699, 0.6699, 0.1318]], "relaxed_in": "r²SCAN", "starting_structure": "a calculated one from the Materials Project"}, "values": {"lines_allowed_by_symmetry": 9, "strongest_line_cm-1": 509, "strongest_line_percent_of_area": 44, "strongest_line_efficiency_1e-9_per_cm_per_sr": 110, "total_efficiency_1e-9_per_cm_per_sr": 240, "lines": [{"frequency_cm-1": 108, "symmetry": "Eg", "area_percent_of_strongest": 4, "kinetic_energy_and_motion": "F 94%; turns PdF₄ groups"}, {"frequency_cm-1": 170, "symmetry": "Eg", "area_percent_of_strongest": 3, "kinetic_energy_and_motion": "Sr 89%"}, {"frequency_cm-1": 197, "symmetry": "B1g", "area_percent_of_strongest": 22, "kinetic_energy_and_motion": "F 100%; turns PdF₄ groups"}, {"frequency_cm-1": 203, "symmetry": "B2g", "area_percent_of_strongest": 13, "kinetic_energy_and_motion": "F 100%; bends PdF₄ groups"}, {"frequency_cm-1": 219, "symmetry": "Eg", "area_percent_of_strongest": 33, "kinetic_energy_and_motion": "F 95%; turns PdF₄ groups"}, {"frequency_cm-1": 223, "symmetry": "A1g", "area_percent_of_strongest": 17, "kinetic_energy_and_motion": "F 100%; bends PdF₄ groups"}, {"frequency_cm-1": 437, "symmetry": "Eg", "area_percent_of_strongest": 11, "kinetic_energy_and_motion": "F 100%; stretches Pd–F antisymmetrically"}, {"frequency_cm-1": 509, "symmetry": "A1g", "area_percent_of_strongest": 100, "kinetic_energy_and_motion": "F 100%; stretches Pd–F symmetrically"}, {"frequency_cm-1": 510, "symmetry": "B2g", "area_percent_of_strongest": 25, "kinetic_energy_and_motion": "F 100%; stretches Pd–F symmetrically"}], "optical_modes_by_where_symmetry_allows_them": {"Raman": "2A1g + B1g + 2B2g + 4Eg", "infrared": "3A2u + 5Eu", "neither Raman nor infrared": "A1u + 2A2g + 3B1u + B2u"}, "mean_electronic_permittivity": 2.63}, "ground_state": {"method": "r²SCAN", "program": "dft", "energy_above_hull_meV_per_atom": 0, "magnetic_order": "none"}, "notes_on_the_results": {"notes": ["A spectrum might not resolve the strongest and the line at 510.5 cm⁻¹. As one line, they would have an efficiency of 134 × 10⁻⁹ per cm and steradian, but only vibrations that symmetry makes equal count as one line here.", "In the vibration at 509 cm⁻¹, with the largest move of an atom taken as 0.1 Å, the first-order changes of length include +0.10 Å for Pd–F (1.99 Å long) and −0.06 Å for Sr–F (2.50 Å long).", "With a least direct gap of only 1.68 eV in r²SCAN, the Raman strengths are rough, and in our test a gap of 1.2 eV gave ZnO the wrong strongest line. They grow fast as a gap narrows, so any error in the gap shows in them, and a laser of 2.33 eV that is near the real gap, or above it, gives other strengths, by resonance.", "A separate calculation of its harmonic spectrum, by frozen waves, found no imaginary mode at its own wavevectors."]}, "run_times": {"this_property": ["r²SCAN DFPT Γ-point phonons, permittivity and Born charges with their ground state (12 atoms, 75 k-points, further k-points of its own for the field's response): 20 s on 16 vCPUs (AMD EPYC).", "r²SCAN DFPT Raman tensors and χ⁽²⁾ with their ground state (12 atoms, 4×4×4 k-mesh, further k-points of its own for the field's response): 45 s on 16 vCPUs (Intel Xeon).", "Together these used 17 vCPU-minutes."]}}